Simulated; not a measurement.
{"material": "ScCo₂ on 3C-SiC(001)", "family": "contacts to silicon carbide", "design": {"semiconductor": "3C-SiC", "face": "(001)", "contact": "ScCo2"}, "name": "ScCo₂ on 3C-SiC(001)", "semiconductor": "3C-SiC", "semiconductor_face": "(001)", "contact": "ScCo2", "contact_structure": "relaxed from COD 1524430", "contact_space_group": "Fd-3m", "spin": "collinear, started from parallel moments", "terminating_element": null, "segregated_element": null, "method": "Periodic cells of alternating semiconductor and contact, each with two interfaces and its own orientation of the contact, which takes the strain. The learned potential PET-MAD chose each cell's endings and arrangement. Our DFT code then relaxed all but the semiconductor's middle in r²SCAN (PAW, 480 eV). A barrier joins r²SCAN's Fermi level to the bulk's HSE06 band edges through the electrostatic potential in that middle, with spin–orbit coupling in the valence edge. It and the interface energy are means of the cell's two interfaces. The interface energy is against the bulk semiconductor and the strained contact, whose strain energy is r²SCAN's, at the chemical potentials given, which are in the middle of any range that is left free, and against the pure element for any added atoms. What any stress in that crystal adds to their difference is taken out. The comparison with measurements doesn't test that strain energy. The interface energy with no reservoir has each cell at the potentials that favour it least, of those that the two crystals allow. A relaxation has settled once its forces are under 0.12 eV/Å and the next step promises under 0.03 eV, or once they are under 0.35 eV/Å and two steps have gained under 0.03 eV.", "check_against_measurements": {"summary": "This method failed its comparison with measurements on such contacts. Against 8 published barriers of cleanly laid or reacted contacts on bare 6H-SiC, it was 0.39 eV off (root mean square), and 0.18 eV too high on average. Seven more, on oxygen-covered 3C-SiC, were 0.71 eV too low. Over all 15, the difference between two contacts was 0.51 eV off, which is worse than the 0.41 eV of predicting none, and had the right sign in only 12 of 23 pairs that differ by 0.2 eV or more. Most compounds, and interface energies, are unchecked. The calculated gaps are 0.11 to 0.14 eV under the measured ones in Hara's thesis (Kyoto University). So these values are this method's, and aren't known to be a real contact's.", "properties": {}}, "notes": ["with one cell, the barrier is that of the arrangement found, and another search could give a different one", "every interface is clean and at 0 K; the search lets the outer 3 to 4 Å of each crystal mix, which for a reactive metal can take up most or all of the contact, as that may be only 11 Å thick", "the search is short and can miss the lowest arrangement, and the barriers have no image lowering or band bending", "the k-mesh is shifted to leave out the zone's centre, so states at a band's very edge aren't sampled; a negative barrier means that the Fermi level lies in the band, and its size is rough", "VASP supplied the band edges' small steps from the k-mesh to the true extrema, and the spin–orbit shift"], "electron_barrier_eV": 0.78, "hole_barrier_eV": 1.44, "hse06_band_gap_eV": 2.22, "interface_energy_J_per_m2": 1.51, "interface_energy_with_no_reservoir_J_per_m2": 1.76, "values_are": "means over the cells", "cells_without_a_result": 0, "barrier_standard_error_eV": 0.27, "barrier_standard_error_is": "from the 0.27 eV by which such a contact's cells usually scatter", "chemical_potentials_against_the_elements_eV": {"Si": -0.36, "C": -0.36, "Sc": -0.46, "Co": -0.23}, "cells": [{"contact_face": "(100)", "contact_strains_percent": [-0.1, -0.1], "area_angstrom2": 47.4, "formula": "C45Co34Sc18Si48", "electron_barrier_eV": 0.78, "hole_barrier_eV": 1.44, "interface_energy_J_per_m2": 1.51, "k_mesh": [4, 4, 1], "largest_force_eV_per_angstrom": 0.121, "relaxation_settled": true, "thickest_mixed_layer_angstrom": 0.1, "contact_atoms": 52, "contact_atoms_over_3.6_angstrom_from_the_semiconductors": 34, "structure_from_the_learned_potential": {"lattice_angstrom": [[3.079, 6.157, 0.0], [-6.157, 3.079, 0.0], [3.087, -0.887, 35.136]], "species": ["Co", "Co", "Co", "Co", "Sc", "Sc", "Co", "Co", "Co", "Co", "Sc", "Sc", "Si", "Co", "Si", "Si", "Si", "C", "C", "C", "C", "C", "Si", "Si", "Si", "Si", "Si", "C", "C", "C", "C", "C", "Si", "Si", "Si", "Si", "Si", "C", "C", "C", "C", "C", "Si", "Si", "Si", "Si", "Si", "C", "C", "C", "C", "C", "Si", "Si", "Si", "Si", "Si", "C", "C", "C", "C", "C", "Si", "Si", "Si", "Si", "Si", "C", "C", "C", "C", "C", "Si", "Si", "Si", "Si", "Si", "C", "C", "C", "C", "C", "Si", "Si", "Si", "Si", "Si", "C", "C", "C", "C", "C", "Si", "Si", "Si", "Si", "Si", "C", "C", "C", "C", "C", "Si", "Si", "Si", "Co", "Si", "Sc", "Sc", "Co", "Co", "Co", "Co", "Sc", "Sc", "Co", "Co", "Co", "Co", "Sc", "Sc", "Co", "Co", "Co", "Co", "Sc", "Sc", "Co", "Co", "Co", "Co", "Sc", "Sc", "Co", "Co", "Co", "Co", "Sc", "Sc", "Co", "Co", "Co", "Co", "Sc", "Sc"], "cartesian_positions_angstrom": [[-0.766, 0.863, -13.917], [-2.998, 7.759, -13.913], [-2.24, 5.471, -13.899], [-1.515, 3.138, -13.883], [-0.288, 7.388, -13.15], [1.08, 2.762, -13.086], [1.588, 5.41, -12.391], [-5.378, 3.22, -12.297], [-0.679, 4.67, -12.297], [-2.99, 4.025, -12.024], [-2.664, 6.61, -11.402], [-1.194, 1.668, -10.917], [-3.932, 2.301, -10.752], [-0.135, 6.375, -10.638], [-4.539, 4.587, -10.445], [1.283, 4.667, -10.334], [-1.603, 4.444, -10.248], [1.533, 3.081, -9.346], [-1.582, 6.072, -9.283], [1.484, 6.15, -9.258], [-4.568, 3.152, -9.202], [-1.514, 3.011, -9.161], [3.056, 6.168, -8.242], [-3.072, 6.183, -8.207], [-0.024, 6.162, -8.163], [-0.0, 3.056, -8.156], [-3.041, 3.079, -8.124], [-3.088, 7.711, -7.113], [0.011, 1.522, -7.082], [0.008, 4.61, -7.071], [-3.076, 4.651, -7.072], [-0.015, 7.691, -7.06], [1.543, 4.621, -5.996], [-1.552, 7.702, -5.994], [-4.615, 4.62, -5.99], [-1.536, 4.625, -5.989], [-1.537, 1.533, -5.991], [-4.62, 3.08, -4.898], [1.539, 3.082, -4.899], [1.543, 6.156, -4.897], [-1.541, 3.078, -4.901], [-1.541, 6.163, -4.897], [0.0, 6.157, -3.81], [-3.079, 3.079, -3.81], [-3.079, 6.157, -3.81], [0.0, 0.0, -3.81], [0.0, 3.079, -3.81], [-3.079, 1.539, -2.721], [-3.079, 4.618, -2.721], [-3.079, 7.696, -2.721], [0.0, 1.539, -2.721], [0.0, 4.618, -2.721], [1.539, 4.618, -1.633], [-1.539, 1.539, -1.633], [-1.539, 4.618, -1.633], [-1.539, 7.696, -1.633], [-4.618, 4.618, -1.633], [1.539, 6.157, -0.544], [-1.539, 3.079, -0.544], [-1.539, 6.157, -0.544], [-4.618, 3.079, -0.544], [1.539, 3.079, -0.544], [-3.079, 6.157, 0.544], [0.0, 0.0, 0.544], [0.0, 3.079, 0.544], [0.0, 6.157, 0.544], [-3.079, 3.079, 0.544], [-3.079, 7.696, 1.633], [0.0, 1.539, 1.633], [0.0, 4.618, 1.633], [-3.079, 1.539, 1.633], [-3.079, 4.618, 1.633], [-1.539, 4.618, 2.721], [-1.539, 7.696, 2.721], [-4.618, 4.618, 2.721], [1.539, 4.618, 2.721], [-1.539, 1.539, 2.721], [-1.539, 6.157, 3.81], [-4.618, 3.079, 3.81], [1.539, 3.079, 3.81], [1.539, 6.157, 3.81], [-1.539, 3.079, 3.81], [0.0, 3.074, 4.902], [-0.006, 6.152, 4.903], [-3.076, 3.09, 4.905], [-3.077, 6.152, 4.907], [0.004, -0.006, 4.902], [-3.087, 1.553, 5.971], [-3.089, 7.685, 5.982], [0.029, 1.535, 5.984], [-0.021, 4.603, 5.995], [-3.067, 4.626, 6.023], [-1.542, 1.499, 7.036], [1.514, 4.614, 7.067], [-1.537, 7.716, 7.072], [-4.594, 4.608, 7.117], [-1.531, 4.638, 7.151], [1.467, 6.13, 8.072], [-1.47, 3.027, 8.114], [-1.55, 6.209, 8.166], [-4.708, 3.117, 8.193], [1.54, 3.08, 8.258], [2.899, 6.215, 9.16], [-3.032, 6.41, 9.244], [-0.031, 2.996, 9.355], [-1.326, 7.825, 9.549], [-2.323, 2.389, 9.665], [0.12, 5.804, 9.823], [-4.174, 4.202, 10.311], [-0.602, 1.444, 10.938], [-3.031, 8.369, 11.212], [-1.404, 3.835, 11.205], [-2.291, 6.102, 11.301], [1.217, 3.536, 11.998], [-3.394, 1.821, 12.063], [1.587, 6.127, 12.791], [-5.312, 3.777, 12.806], [-3.029, 4.535, 12.824], [-0.686, 5.376, 12.832], [-2.643, 7.252, 13.738], [-1.065, 2.634, 13.627], [0.842, 4.578, 14.511], [-3.796, 3.022, 14.533], [0.078, 6.88, 14.548], [-4.568, 5.33, 14.498], [-0.332, 0.351, 15.345], [-1.858, 4.929, 15.342], [-2.247, 2.268, 16.183], [-3.792, 6.872, 16.189], [0.051, 3.036, 16.176], [-1.48, 7.642, 16.2], [-4.176, 4.186, 17.021], [0.441, 5.727, 17.029], [-0.716, 1.498, 17.863], [-2.25, 6.103, 17.861], [-1.482, 3.798, 17.874], [-3.018, 8.418, 17.848], [1.195, 3.411, 18.703], [-3.382, 1.885, 18.708], [-0.708, 5.329, 19.552], [-5.336, 3.815, 19.499], [1.599, 6.104, 19.514], [-3.036, 4.582, 19.539], [-2.628, 7.254, 20.314], [-1.089, 2.677, 20.424]]}, "structure_relaxed_in_r2scan": {"lattice_angstrom": [[3.079, 6.157, 0.0], [-6.157, 3.079, 0.0], [3.094, -0.951, 35.681]], "species": ["Co", "Co", "Co", "Co", "Sc", "Sc", "Co", "Co", "Co", "Co", "Sc", "Sc", "Si", "Co", "Si", "Si", "Si", "C", "C", "C", "C", "C", "Si", "Si", "Si", "Si", "Si", "C", "C", "C", "C", "C", "Si", "Si", "Si", "Si", "Si", "C", "C", "C", "C", "C", "Si", "Si", "Si", "Si", "Si", "C", "C", "C", "C", "C", "Si", "Si", "Si", "Si", "Si", "C", "C", "C", "C", "C", "Si", "Si", "Si", "Si", "Si", "C", "C", "C", "C", "C", "Si", "Si", "Si", "Si", "Si", "C", "C", "C", "C", "C", "Si", "Si", "Si", "Si", "Si", "C", "C", "C", "C", "C", "Si", "Si", "Si", "Si", "Si", "C", "C", "C", "C", "C", "Si", "Si", "Si", "Co", "Si", "Sc", "Sc", "Co", "Co", "Co", "Co", "Sc", "Sc", "Co", "Co", "Co", "Co", "Sc", "Sc", "Co", "Co", "Co", "Co", "Sc", "Sc", "Co", "Co", "Co", "Co", "Sc", "Sc", "Co", "Co", "Co", "Co", "Sc", "Sc", "Co", "Co", "Co", "Co", "Sc", "Sc"], "cartesian_positions_angstrom": [[-0.725, 0.877, -14.072], [-2.998, 7.739, -14.063], [-2.262, 5.489, -14.015], [-1.498, 3.203, -13.981], [-0.29, 7.417, -13.145], [1.11, 2.753, -13.067], [1.587, 5.404, -12.447], [-5.391, 3.227, -12.375], [-0.657, 4.672, -12.354], [-3.015, 4.032, -12.077], [-2.689, 6.592, -11.253], [-1.19, 1.604, -10.829], [-3.912, 2.313, -10.773], [-0.178, 6.346, -10.671], [-4.549, 4.611, -10.451], [1.27, 4.686, -10.36], [-1.592, 4.428, -10.26], [1.544, 3.108, -9.356], [-1.578, 6.051, -9.261], [1.473, 6.15, -9.237], [-4.574, 3.156, -9.234], [-1.514, 3.022, -9.146], [3.057, 6.162, -8.23], [-3.074, 6.183, -8.186], [-0.024, 6.152, -8.136], [0.005, 3.057, -8.148], [-3.053, 3.08, -8.122], [-3.09, 7.712, -7.103], [0.024, 1.519, -7.081], [0.011, 4.605, -7.063], [-3.078, 4.642, -7.071], [-0.024, 7.691, -7.062], [1.541, 4.621, -5.986], [-1.556, 7.7, -5.988], [-4.61, 4.614, -5.982], [-1.536, 4.62, -5.983], [-1.535, 1.533, -5.998], [-4.619, 3.076, -4.895], [1.54, 3.079, -4.898], [1.544, 6.16, -4.899], [-1.542, 3.072, -4.903], [-1.541, 6.16, -4.897], [0.0, 6.157, -3.81], [-3.079, 3.079, -3.81], [-3.079, 6.157, -3.81], [0.0, 0.0, -3.81], [0.0, 3.079, -3.81], [-3.079, 1.539, -2.721], [-3.079, 4.618, -2.721], [-3.079, 7.696, -2.721], [0.0, 1.539, -2.721], [0.0, 4.618, -2.721], [1.539, 4.618, -1.633], [-1.539, 1.539, -1.633], [-1.539, 4.618, -1.633], [-1.539, 7.696, -1.633], [-4.618, 4.618, -1.633], [1.539, 6.157, -0.544], [-1.539, 3.079, -0.544], [-1.539, 6.157, -0.544], [-4.618, 3.079, -0.544], [1.539, 3.079, -0.544], [-3.079, 6.157, 0.544], [0.0, 0.0, 0.544], [0.0, 3.079, 0.544], [0.0, 6.157, 0.544], [-3.079, 3.079, 0.544], [-3.079, 7.696, 1.633], [0.0, 1.539, 1.633], [0.0, 4.618, 1.633], [-3.079, 1.539, 1.633], [-3.079, 4.618, 1.633], [-1.539, 4.618, 2.721], [-1.539, 7.696, 2.721], [-4.618, 4.618, 2.721], [1.539, 4.618, 2.721], [-1.539, 1.539, 2.721], [-1.539, 6.157, 3.81], [-4.618, 3.079, 3.81], [1.539, 3.079, 3.81], [1.539, 6.157, 3.81], [-1.539, 3.079, 3.81], [-0.002, 3.076, 4.894], [-0.005, 6.16, 4.901], [-3.075, 3.092, 4.894], [-3.077, 6.149, 4.896], [0.002, -0.004, 4.894], [-3.085, 1.564, 5.973], [-3.094, 7.682, 5.967], [0.024, 1.541, 5.975], [-0.017, 4.604, 5.985], [-3.063, 4.621, 6.012], [-1.536, 1.515, 7.028], [1.518, 4.614, 7.054], [-1.548, 7.719, 7.04], [-4.594, 4.614, 7.091], [-1.532, 4.641, 7.134], [1.481, 6.133, 8.05], [-1.465, 3.036, 8.136], [-1.546, 6.223, 8.141], [-4.723, 3.118, 8.162], [1.568, 3.075, 8.258], [2.889, 6.213, 9.16], [-3.012, 6.428, 9.262], [-0.008, 3.01, 9.35], [-1.352, 7.874, 9.575], [-2.306, 2.377, 9.677], [0.065, 5.809, 9.739], [-4.181, 4.23, 10.158], [-0.589, 1.476, 10.978], [-3.027, 8.359, 11.256], [-1.386, 3.843, 11.282], [-2.293, 6.12, 11.354], [1.212, 3.51, 11.968], [-3.364, 1.835, 12.051], [1.659, 6.12, 12.874], [-5.283, 3.806, 12.91], [-3.034, 4.541, 12.952], [-0.669, 5.353, 12.963], [-2.62, 7.269, 13.833], [-1.028, 2.62, 13.731], [0.863, 4.55, 14.666], [-3.732, 2.994, 14.672], [0.104, 6.869, 14.66], [-4.532, 5.353, 14.658], [-0.284, 0.336, 15.546], [-1.841, 4.91, 15.539], [-2.202, 2.24, 16.415], [-3.747, 6.852, 16.419], [0.095, 3.003, 16.403], [-1.441, 7.624, 16.413], [-4.14, 4.158, 17.287], [0.481, 5.692, 17.26], [-0.677, 1.467, 18.156], [-2.215, 6.083, 18.142], [-1.442, 3.763, 18.153], [-2.987, 8.39, 18.147], [1.226, 3.391, 19.007], [-3.356, 1.831, 19.014], [-0.716, 5.295, 19.907], [-5.306, 3.776, 19.911], [1.639, 6.096, 19.9], [-2.988, 4.536, 19.899], [-2.634, 7.214, 20.74], [-1.058, 2.639, 20.83]]}}], "notes_on_the_results": {"notes": ["the search could add or remove atoms at the chemical potentials given, as if from a reservoir, and the interface energy includes what that gained; had the two crystals been their only source, with pure elements left over, the same cells would give 1.76 J/m², or less if those elements reacted in turn", "the learned potential has no spin; in r²SCAN the moments were started parallel, and some may have turned over; no other start was tried, though another order may lie lower, and the real crystal may be antiferromagnetic or nonmagnetic"]}, "run_times": ["structure search with the learned potential PET-MAD (145 atoms): 999 s on 16 vCPUs (AMD EPYC).", "r²SCAN relaxation in our DFT code (145 atoms): 811 s on 16 vCPUs (Intel Xeon).", "r²SCAN single point in our DFT code (145 atoms): 2,539 s on 16 vCPUs (Intel Xeon).", "r²SCAN relaxation of the bulk contact, strained and unstrained, in our DFT code (6 atoms): 449 s on 4 vCPUs (Intel Xeon)."]}